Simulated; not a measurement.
{"material": "amorphous Ti₀.₉Sc₀.₁O₁.₉₅ on GaN", "family": "amorphous insulators on GaN and silicon carbide", "design": {"channel": "GaN", "host": "Ti", "guest": "Sc", "share": 0.1, "nitrogen": 0}, "what": "one cell of amorphous Ti₀.₉Sc₀.₁O₁.₉₅", "formula": "Sc4Ti32O70", "method": "Quenched from the melt with the learned potential PET-MAD, which also gave the vibrations, and relaxed with its cell in r²SCAN (our DFT code). The gap with vibrations is from one snapshot, so its difference from the gap at rest is noisy. A gap is at Γ. It passes over one filled level for every 20 anions, and up to as many empty ones that are spread over fewer than ten atoms. The number of empty levels that are passed over is 1 in r²SCAN, 1 in HSE06, and in dielectric-dependent PBE0 1 at rest and 2 in the snapshot. So those four gaps may not all end on the same level. With 1 empty level passed over in each, and the same filled ones, the gaps would be 3.41, 4.62, 5.16 and 4.94 eV. Our DFT code is version 0.2.0, and VASP is version 6.6.1, in our patched build r10. PET-MAD gives forces in two ways, as the gradient of its energy and by a quicker direct prediction, which needn't agree with it. This cell was quenched with the gradient, and the glasses in the method's own check against measurements with the direct forces. The optical permittivity is from r²SCAN in VASP.", "check_against_measurements": {"summary": "Barriers for holes were compared with 18 photoemission values from three groups, mostly of simple oxides on GaN. A change of insulator within one group's values was 0.63 eV off, against 1.03 eV for predicting no change, but among the metal oxides alone it was hardly better than predicting no change. Barriers for electrons failed the same check (1.6 eV off, no better than no change), and oxynitrides, the interface's own dipole and the other properties are unchecked.", "properties": {"barrier for holes": {"bar": "missed, with an error in a change of 0.63 eV, where 0.5 was allowed and predicting no change gives 1.03", "least_change_taken_as_resolved": "0.65 eV"}}, "failed": {"barrier for electrons": "an error in a change of 1.63 eV, against a bar of 0.50 and 1.60 for predicting no change"}}, "known_limit": "Against 12 measured cases on GaN and SiC, ten of this method's conduction edges were within about 0.8 eV, as often high as low. MgO's was about 3 eV too low, and that of an oxide of Al and Ti 1.5 eV too high. So a change in the barrier for electrons between insulators was no better than predicting none.", "caveats": ["By our own rule, a cell is partly crystallised if its cations' strongest Bragg peak is over half a perfect crystal's. Glassy ones have 0.15 to 0.4 of it, and some lie between.", "The hybrid's gaps of these glasses can miss those of real films by about 2 eV either way. Silica's is 9.9 eV against a measured 8.9 (Afanas'ev and Stesmans, 2000), and MgO's barriers on GaN are 2.3 eV for holes and 0.1 for electrons, against a measured 1.2 and 2.8 (Supardan and colleagues, 2019)."], "quench_ps": 14.7, "partly_crystallised": false, "density_g_cm3": 3.272, "optical_permittivity_zz": 4.412, "gap_ev": {"r2scan": 3.409, "hse06": 4.621, "dielectric_dependent_pbe0": 5.164, "dielectric_dependent_pbe0_with_vibrations": 5.014}, "cations": {"Sc": {"anions_around": 6.0, "median_bond_angstrom": 2.165}, "Ti": {"anions_around": 5.188, "median_bond_angstrom": 1.895}}, "largest_force_left_ev_angstrom": 0.038, "structure_from_learned_potential": {"lattice_angstrom": [[11.31, 0.0, 0.0], [0.0, 11.31, 0.0], [0.0, 0.0, 11.31]], "sites_fractional": [["O", 0.071, 0.6488, 0.3068], ["O", 0.452, 0.2882, 0.1396], ["O", 0.1123, 0.6858, 0.0749], ["O", 0.415, 0.0991, 0.7393], ["O", 0.1985, 0.4802, 0.5446], ["O", 0.994, 0.4906, 0.6378], ["Ti", 0.7814, 0.4414, 0.4445], ["Ti", 0.5718, 0.5703, 0.3814], ["Ti", 0.8038, 0.7305, 0.9087], ["O", 0.5682, 0.4872, 0.7594], ["Ti", 0.9444, 0.1683, 0.343], ["O", 0.8815, 0.0428, 0.2727], ["O", 0.1098, 0.1303, 0.0869], ["Ti", 0.3078, 0.7241, 0.101], ["Ti", 0.1303, 0.9694, 0.0891], ["O", 0.0313, 0.9268, 0.9762], ["Ti", 0.4616, 0.1207, 0.1599], ["O", 0.106, 0.1388, 0.3439], ["O", 0.2556, 0.4468, 0.8276], ["O", 0.2879, 0.7552, 0.2586], ["Ti", 0.8009, 0.2112, 0.5731], ["Ti", 0.0537, 0.9202, 0.816], ["Ti", 0.5914, 0.3443, 0.239], ["O", 0.7239, 0.868, 0.6283], ["O", 0.766, 0.3737, 0.6134], ["O", 0.9656, 0.9526, 0.6672], ["Ti", 0.0265, 0.1214, 0.6584], ["O", 0.9109, 0.5121, 0.4076], ["O", 0.3059, 0.5508, 0.1214], ["O", 0.01, 0.4822, 0.0857], ["Sc", 0.2886, 0.1829, 0.6588], ["O", 0.1257, 0.2805, 0.688], ["O", 0.8316, 0.5757, 0.7964], ["O", 0.1012, 0.0744, 0.7935], ["Ti", 0.2404, 0.0853, 0.4031], ["O", 0.0382, 0.502, 0.8575], ["Ti", 0.0545, 0.2802, 0.0988], ["O", 0.5174, 0.8011, 0.5976], ["O", 0.2918, 0.3621, 0.3337], ["Sc", 0.4416, 0.9059, 0.9775], ["O", 0.2463, 0.9312, 0.4116], ["O", 0.4881, 0.4754, 0.2443], ["O", 0.3472, 0.0873, 0.2555], ["Ti", 0.411, 0.434, 0.7674], ["Ti", 0.4886, 0.1538, 0.8668], ["Ti", 0.769, 0.2489, 0.9968], ["Sc", 0.1748, 0.519, 0.9937], ["O", 0.2708, 0.8932, 0.0491], ["O", 0.3709, 0.6077, 0.696], ["O", 0.2057, 0.3556, 0.0862], ["Ti", 0.9096, 0.8837, 0.3014], ["O", 0.6958, 0.3221, 0.1165], ["Ti", 0.2907, 0.7267, 0.7923], ["Ti", 0.9933, 0.6402, 0.1629], ["O", 0.4085, 0.0956, 0.9945], ["O", 0.2763, 0.6625, 0.9308], ["O", 0.5815, 0.7264, 0.369], ["O", 0.8877, 0.7634, 0.2015], ["O", 0.5372, 0.3276, 0.4203], ["O", 0.4273, 0.8149, 0.8164], ["O", 0.2024, 0.7096, 0.4878], ["O", 0.5454, 0.9795, 0.4295], ["Ti", 0.337, 0.4049, 0.183], ["Ti", 0.9042, 0.4742, 0.9466], ["O", 0.1467, 0.6407, 0.7114], ["O", 0.9332, 0.3038, 0.9838], ["O", 0.6506, 0.1675, 0.9122], ["O", 0.9432, 0.7706, 0.8247], ["O", 0.0019, 0.8539, 0.4339], ["O", 0.5809, 0.1695, 0.2781], ["Ti", 0.3017, 0.6035, 0.5504], ["Ti", 0.1331, 0.436, 0.7042], ["O", 0.5855, 0.9645, 0.8609], ["O", 0.3771, 0.1776, 0.4837], ["O", 0.6629, 0.7273, 0.8241], ["O", 0.7846, 0.8673, 0.4188], ["O", 0.4206, 0.5345, 0.4616], ["O", 0.4474, 0.3093, 0.8603], ["Ti", 0.5847, 0.8375, 0.7438], ["O", 0.7724, 0.8657, 0.9836], ["O", 0.8869, 0.1906, 0.7092], ["Ti", 0.6184, 0.8442, 0.4793], ["O", 0.7634, 0.3854, 0.8804], ["Ti", 0.7216, 0.4631, 0.7447], ["O", 0.9717, 0.2851, 0.2302], ["O", 0.5713, 0.9931, 0.101], ["O", 0.081, 0.8992, 0.2285], ["O", 0.3731, 0.3516, 0.6324], ["O", 0.6683, 0.5517, 0.5068], ["Ti", 0.3897, 0.362, 0.4608], ["Ti", 0.8821, 0.8561, 0.5604], ["Ti", 0.9872, 0.6353, 0.7327], ["Ti", 0.1689, 0.8047, 0.3468], ["O", 0.931, 0.1207, 0.508], ["Sc", 0.0441, 0.5931, 0.4797], ["O", 0.1729, 0.0993, 0.5613], ["O", 0.8174, 0.278, 0.4149], ["O", 0.8093, 0.1033, 0.0481], ["O", 0.8479, 0.6151, 0.0192], ["O", 0.1894, 0.8534, 0.7814], ["O", 0.4543, 0.7584, 0.0692], ["Ti", 0.5427, 0.1372, 0.4394], ["O", 0.9329, 0.7036, 0.5904], ["Ti", 0.692, 0.0058, 0.9944], ["O", 0.653, 0.1478, 0.5558], ["O", 0.6918, 0.4662, 0.3058]]}, "structure_after_r2scan": {"lattice_angstrom": [[10.961, 0.188, 0.228], [0.188, 11.568, -0.15], [0.228, -0.15, 11.344]], "sites_fractional": [["O", 0.0475, 0.6576, 0.3098], ["O", 0.4562, 0.2895, 0.1401], ["O", 0.1108, 0.6851, 0.078], ["O", 0.412, 0.0927, 0.7407], ["O", 0.2062, 0.4697, 0.5446], ["O", 0.9945, 0.4891, 0.6387], ["Ti", 0.7777, 0.4315, 0.4431], ["Ti", 0.569, 0.5712, 0.3834], ["Ti", 0.7964, 0.7332, 0.9039], ["O", 0.5694, 0.4886, 0.7726], ["Ti", 0.9409, 0.167, 0.3424], ["O", 0.8742, 0.044, 0.275], ["O", 0.1203, 0.1213, 0.083], ["Ti", 0.3159, 0.7165, 0.097], ["Ti", 0.1293, 0.9623, 0.0895], ["O", 0.033, 0.9177, 0.9769], ["Ti", 0.4675, 0.1253, 0.1597], ["O", 0.1076, 0.1275, 0.344], ["O", 0.2578, 0.4492, 0.8286], ["O", 0.2847, 0.7425, 0.2549], ["Ti", 0.7929, 0.2116, 0.5765], ["Ti", 0.0473, 0.9167, 0.8153], ["Ti", 0.5954, 0.3443, 0.241], ["O", 0.7185, 0.874, 0.6283], ["O", 0.7643, 0.3733, 0.613], ["O", 0.959, 0.9524, 0.667], ["Ti", 0.0187, 0.113, 0.6632], ["O", 0.9202, 0.4819, 0.4082], ["O", 0.3131, 0.5467, 0.1114], ["O", 0.0008, 0.4935, 0.09], ["Sc", 0.2933, 0.1827, 0.6561], ["O", 0.1263, 0.2789, 0.6965], ["O", 0.8257, 0.5825, 0.7908], ["O", 0.0872, 0.0694, 0.7988], ["Ti", 0.2428, 0.0773, 0.4069], ["O", 0.0371, 0.5083, 0.8584], ["Ti", 0.064, 0.2696, 0.0967], ["O", 0.5044, 0.8234, 0.602], ["O", 0.2847, 0.3698, 0.3326], ["Sc", 0.4519, 0.9046, 0.991], ["O", 0.2522, 0.924, 0.4087], ["O", 0.4872, 0.4756, 0.2468], ["O", 0.3548, 0.0867, 0.2597], ["Ti", 0.4177, 0.421, 0.7734], ["Ti", 0.4892, 0.1405, 0.867], ["Ti", 0.7805, 0.2505, 0.9892], ["Sc", 0.1753, 0.5214, 0.9944], ["O", 0.2757, 0.8858, 0.0523], ["O", 0.3843, 0.6229, 0.6938], ["O", 0.2051, 0.3581, 0.0869], ["Ti", 0.9067, 0.8892, 0.2996], ["O", 0.7066, 0.3212, 0.1151], ["Ti", 0.3021, 0.7319, 0.7958], ["Ti", 0.9813, 0.6499, 0.1618], ["O", 0.407, 0.0943, 0.9995], ["O", 0.2792, 0.6622, 0.9296], ["O", 0.5764, 0.7253, 0.3784], ["O", 0.8742, 0.7794, 0.1937], ["O", 0.5336, 0.3302, 0.4187], ["O", 0.4253, 0.829, 0.8288], ["O", 0.1959, 0.699, 0.4805], ["O", 0.5466, 0.9863, 0.4241], ["Ti", 0.3384, 0.4072, 0.1831], ["Ti", 0.9044, 0.4798, 0.9549], ["O", 0.1553, 0.6317, 0.703], ["O", 0.9468, 0.3087, 0.9849], ["O", 0.6539, 0.1707, 0.9168], ["O", 0.9408, 0.7688, 0.8169], ["O", 0.0031, 0.8673, 0.4358], ["O", 0.5881, 0.1733, 0.2739], ["Ti", 0.2896, 0.6056, 0.5662], ["Ti", 0.1353, 0.4309, 0.7065], ["O", 0.587, 0.977, 0.8611], ["O", 0.3724, 0.18, 0.4808], ["O", 0.6556, 0.74, 0.8215], ["O", 0.7832, 0.8625, 0.4217], ["O", 0.4163, 0.5352, 0.4667], ["O", 0.4496, 0.2979, 0.8571], ["Ti", 0.5834, 0.8529, 0.7416], ["O", 0.7761, 0.8739, 0.973], ["O", 0.8722, 0.1875, 0.7144], ["Ti", 0.6101, 0.8503, 0.4787], ["O", 0.7734, 0.39, 0.8825], ["Ti", 0.7275, 0.4634, 0.7493], ["O", 0.9759, 0.2773, 0.2305], ["O", 0.5813, 0.9988, 0.1023], ["O", 0.0803, 0.8954, 0.2295], ["O", 0.3778, 0.3485, 0.6347], ["O", 0.6652, 0.5489, 0.5059], ["Ti", 0.3786, 0.3731, 0.4623], ["Ti", 0.8847, 0.8527, 0.5582], ["Ti", 0.9868, 0.634, 0.7237], ["Ti", 0.1679, 0.8036, 0.352], ["O", 0.9317, 0.1279, 0.5095], ["Sc", 0.0449, 0.5777, 0.4679], ["O", 0.173, 0.0948, 0.5663], ["O", 0.8029, 0.2693, 0.4117], ["O", 0.8272, 0.1069, 0.0355], ["O", 0.8378, 0.6234, 0.0155], ["O", 0.1849, 0.847, 0.7682], ["O", 0.4667, 0.7541, 0.069], ["Ti", 0.542, 0.1422, 0.4336], ["O", 0.9393, 0.7, 0.5806], ["Ti", 0.7032, 0.0164, 0.9901], ["O", 0.6424, 0.1527, 0.5582], ["O", 0.6955, 0.4641, 0.304]]}, "run_times": ["r²SCAN and HSE06 on the channel's crystal in our DFT code (4 atoms): 11 s on 16 vCPUs (Intel Xeon).", "melt and quench of the insulator on the channel with PET-MAD, 10 runs (289 atoms): 731 to 1,846 s each on 16 vCPUs (AMD EPYC, Intel Xeon).", "r²SCAN relaxation of the stack in our DFT code, 10 runs (379 atoms): 341 to 1,014 s each on 16 vCPUs (AMD EPYC, Intel Xeon).", "melt, quench and vibrations of the glass with PET-MAD, on its energy's gradient, 6 runs (106 atoms): 3,785 to 3,989 s each on 4 vCPUs (AMD EPYC).", "r²SCAN relaxation of the glass in our DFT code, 6 runs (106 atoms): 157 to 917 s each on 16 vCPUs (AMD EPYC, Intel Xeon).", "levels of the glass in our DFT code, once with HSE06 and twice with dielectric-dependent PBE0, 6 runs (106 atoms): 268 to 999 s each on 16 vCPUs (AMD EPYC, Intel Xeon)."]}